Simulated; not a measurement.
{"formula": "La5Y4Mg", "space_group": "P4/mmm", "property": "relaxed structure and formation energy", "method": {"name": "r²SCAN", "program": "dft", "known_error": "On alloys and other crystals with few anions or none in our tests, it missed measured formation enthalpies by 0.05 eV per atom and volumes by 1.5% on average. Its competing phases and elements may have used any of our builds. Put on one zero, their energies agreed within 0.13 meV per atom in nine of ten, but about one magnetic run in fifty ended in another state."}, "notes": ["A learned potential took the relaxation's first steps, and DFT finished it. No distortion of lower symmetry was looked for, except any that an order of spins or orbitals brings, so the crystal may be unstable against one.", "The hull is built from a list of measured and predicted phases of these elements, in the same method. Most of those were relaxed by a learned potential and then loosely by DFT, which in a few left the potential's cell as it was.", "In our tests the cohesive energies of 22 transition metals missed by 0.4 eV per atom on average, and a compound carries its elements' errors in proportion.", "The states at the Fermi level are averaged over about 0.1 eV.", "A label such as La1 counts that element's sites, in the structure's order.", "The formation energy is relative to double hcp La, hcp Y (ferromagnetic in r²SCAN, unlike the real metal; the moments lower that metal by about 40 meV per Y atom) and hcp Mg.", "Our list of phases has no other structure of this formula, so none was compared.", "r²SCAN can give a metal moments that are too large, or that the real one lacks, and can choose the wrong order."], "values": {"formation_energy_eV_per_atom": -0.005, "energy_above_hull_meV_per_atom": 27, "cohesive_energy_eV_per_atom": 3.79, "band_gap_eV": 0.0, "states_at_fermi_level_per_eV_per_atom": 0.93, "unenhanced_sommerfeld_coefficient_mJ_per_K2_per_mol_of_atoms": 2.19, "density_g_per_cm3": 5.08, "volume_Å3_per_atom": 35.09, "magnetic_order": "antiferromagnetic", "kind_of_order_is_decided_in_this_method": true, "net_moment_μB_per_formula_unit": 0.0, "dimensions_of_bonding": 3, "is_polar": false, "nearest_neighbours_Å": {"La–Mg": 3.45, "La–Y": 3.65}, "neighbours": {"La1": "8 Y at 3.66 Å and 4 La at 3.81 Å [cuboctahedron]", "La2": "8 Y (4 at 3.65 and 4 at 3.66 Å) and 4 La at 3.81 Å [cuboctahedron]", "La3": "4 Mg at 3.45 Å, 4 Y at 3.68 Å and 4 La at 3.81 Å", "Y1": "8 La at 3.66 Å and 4 Y at 3.81 Å [cuboctahedron]", "Y2": "8 La (4 at 3.65 and 4 at 3.68 Å) and 4 Y at 3.81 Å [cuboctahedron]", "Mg": "8 La at 3.45 Å"}, "shortest_distances_of_other_pairs_Å": {"Mg–Mg": 3.81}, "lowest_mixture_of_other_formulas": [{"formula": "La4Mg", "space_group": "I4/mmm", "share_of_atoms": 0.5, "formation_energy_eV_per_atom": -0.065, "structure_is_from": "the Materials Project"}, {"formula": "Y", "share_of_atoms": 0.4}, {"formula": "La", "share_of_atoms": 0.1}], "energy_above_that_mixture_meV_per_atom": 27}, "structure": {"cell": {"a": 3.813, "c": 24.135}, "sites": [["La", "1a", 0, 0, 0], ["La", "2g", 0, 0, 0.2047], ["La", "2g", 0, 0, 0.4105], ["Y", "2h", 0.5, 0.5, 0.1023], ["Y", "2h", 0.5, 0.5, 0.3065], ["Mg", "1d", 0.5, 0.5, 0.5]], "relaxed_in": "r²SCAN", "before_relaxation": {"source": "a calculated one from the Alexandria database", "space_group": "P4/mmm", "cell": {"a": 3.762, "c": 24.148}, "sites": [["La", "1a", 0, 0, 0], ["La", "2g", 0, 0, 0.2042], ["La", "2g", 0, 0, 0.4107], ["Y", "2h", 0.5, 0.5, 0.1022], ["Y", "2h", 0.5, 0.5, 0.3066], ["Mg", "1d", 0.5, 0.5, 0.5]]}}, "run_times": {"relaxation_and_ground_state": ["The learned potential PET-MAD, first guess at the structure, which DFT may not use (10 atoms): 11 s on 4 vCPUs (AMD EPYC).", "r²SCAN single point, 14 runs (10 atoms): from 12 s (98 k-points, light settings) to 77 s (98 k-points, spin-polarised, light settings) on 4 vCPUs, summing to 11 min.", "r²SCAN single point, 8 runs (20 atoms, spin-polarised, light settings): from 27 s (81 k-points) to 5.3 min (64 k-points) on 16 vCPUs (AMD EPYC), summing to 14 min.", "r²SCAN relaxation, 8 runs (spin-polarised): from 29 s (10 atoms, 324 k-points, 3 steps) to 4.5 min (20 atoms, 64 k-points, 5 steps) on 16 vCPUs (AMD EPYC), summing to 11 min.", "r²SCAN single point, 4 runs (20 atoms, 50 k-points, spin-polarised, light settings): 42 to 77 s each on 16 vCPUs (AMD EPYC), summing to 4.3 min.", "r²SCAN single point with band energies (10 atoms, 400 k-points, bands at 77 k-points, spin-polarised): 78 s on 16 vCPUs (AMD EPYC).", "Together these used 9.0 vCPU-hours."]}}